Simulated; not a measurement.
{"material": "amorphous In₂Ti₂O₇ on Ge₇Sn", "family": "amorphous insulators on silicon, germanium and other cubic channels", "design": {"channel": "Ge7Sn", "host": "In", "guest": "Ti", "share": 0.5, "nitrogen": 0}, "what": "one periodic stack of amorphous In₂Ti₂O₇ and Ge₇Sn(001), with two interfaces", "formula": "In26Sn12Ti26Ge76O107", "method": "A stack is periodic, with two abrupt interfaces on Ge₇Sn(001), and has no native oxide, interlayer, hydrogen or fixed charge. The insulator has just enough extra anions to take the electrons of the faces' cut bonds. The channel is an unstrained, ordered cell of eight atoms, and not a random alloy. The insulator was melted and quenched between the faces by the learned potential PET-MAD, with every mass set to 25 u, under restraints that keep the channel whole, its back bonds free of anions, the anions apart and the film unpolarised. Then r²SCAN relaxed it for up to about eight steps at one k-point, with the channel's inner planes held, and lined up the two sides by the potentials at their atoms. The insulator's edges are medians over 6 cells of the glass alone, which PET-MAD quenched and r²SCAN relaxed. They are from PBE0 with 1/ε∞ of exact exchange, in one snapshot of PET-MAD's zero-point and 300 K vibrations. The channel's edges are HSE06's at r²SCAN's lattice, with the valence edge raised as spin–orbit coupling raises r²SCAN's. The code is our DFT code, but for the channel's lattice and spin–orbit shift and the glass's ε∞, which are VASP's.", "check_against_measurements": {"summary": "This method failed its check, against internal photoemission from one group on 12 channels and photoemission from seven groups on silicon. Between channels, a change in the insulator's conduction edge over the channel's valence edge was 0.68 eV off (root mean square), where 0.5 was allowed and predicting no change gives 0.70. A change of insulator was 0.69 eV off for electrons, against 0.64, and 0.87 for holes, against 0.92. Without silica, both were about twice as far off as predicting no change. Against internal photoemission, the conduction edges of insulators other than silica lay 0.5 eV too low on silicon, on average, and 0.5 eV too high on germanium. Barriers for holes were 0.7 eV too high on average, and Al₂O₃'s and HfO₂'s on silicon 0.9 to 2.3 eV too high. Nine of the alloy channels weren't compared, SiGe among them. The channel's gap, which the barrier for electrons subtracts, is unchecked, as are the density, the permittivity and the bonds.", "properties": {}}, "caveats": ["The potential feels no long-range field, and it sets where the ions near the interface end up, and so the interface's dipole. Melting eight pairs again in r²SCAN moved their mean barriers by up to 0.7 eV, and the standard errors leave that out.", "A stack has a gap if r²SCAN gives it over 0.3 eV at its one k-point. The others are averaged in, and the mean is unsound if they are the majority.", "By our own rule, a cell is partly crystallised if its cations' strongest Bragg peak is over half a perfect crystal's. Glassy ones have 0.15 to 0.4 of it, and some lie between.", "The hybrid's gaps of these glasses can miss those of real films by about 2 eV either way. Silica's is 9.9 eV against a measured 8.9 (Afanas'ev and Stesmans, 2000)."], "caution": "Some of these results are doubtful; see the notes after them.", "this_stack": {"electron_barrier_ev": 1.098, "hole_barrier_ev": 3.285, "r2scan_gap_at_one_k_point_ev": 0.524}, "mean_of_all_stacks": {"electron_barrier_ev": 0.97, "hole_barrier_ev": 3.413, "percent_with_a_gap": 90.0}, "partly_crystallised": false, "strongest_bragg_peak_of_the_cations": 0.219, "mean_atom_of_the_channel_faces": {"bonds_to_insulator_anions": 2.188, "bonds_to_insulator_cations": 0.062, "bonds_along_the_face": 0.0, "share_with_under_four_bonds": 0.0}, "largest_force_left_ev_angstrom": 0.634, "quench_ps": 14.1, "structure_from_learned_potential": {"lattice_angstrom": [[11.592, 0.0, 0.0], [0.0, 11.592, 0.0], [0.0, 0.0, 32.519]], "sites_fractional": [["Ge", 0.9919, 0.978, 0.4412], ["Ge", 0.2541, 0.2898, 0.4466], ["Ge", 0.0194, 0.5006, 0.4498], ["Ge", 0.2247, 0.7288, 0.4489], ["Ge", 0.523, 0.0067, 0.4456], ["Ge", 0.7604, 0.2612, 0.457], ["Ge", 0.4892, 0.4107, 0.4684], ["Ge", 0.7773, 0.7992, 0.4478], ["Ge", 0.1223, 0.3819, 0.3983], ["Sn", 0.3697, 0.1309, 0.4066], ["Ge", 0.1246, 0.8624, 0.3997], ["Sn", 0.3981, 0.6087, 0.4121], ["Ge", 0.6181, 0.3707, 0.4083], ["Sn", 0.8682, 0.1286, 0.4032], ["Ge", 0.6333, 0.8827, 0.3977], ["Sn", 0.8692, 0.6246, 0.4085], ["Ge", 0.0017, 0.2536, 0.3568], ["Ge", 0.2472, 0.9951, 0.3583], ["Ge", 0.9967, 0.7454, 0.3567], ["Ge", 0.2544, 0.5065, 0.3579], ["Ge", 0.5021, 0.2516, 0.3584], ["Ge", 0.7498, 0.0018, 0.3538], ["Ge", 0.5027, 0.7523, 0.3583], ["Ge", 0.7414, 0.4949, 0.3606], ["Ge", 0.125, 0.125, 0.3134], ["Ge", 0.375, 0.375, 0.3134], ["Ge", 0.125, 0.625, 0.3134], ["Ge", 0.375, 0.875, 0.3134], ["Ge", 0.625, 0.125, 0.3134], ["Ge", 0.875, 0.375, 0.3134], ["Ge", 0.625, 0.625, 0.3134], ["Ge", 0.875, 0.875, 0.3134], ["Ge", 0.0041, 0.9959, 0.2703], ["Ge", 0.2459, 0.2541, 0.2703], ["Ge", 0.0041, 0.4959, 0.2703], ["Ge", 0.2459, 0.7541, 0.2703], ["Ge", 0.5041, 0.9959, 0.2703], ["Ge", 0.7459, 0.2541, 0.2703], ["Ge", 0.5041, 0.4959, 0.2703], ["Ge", 0.7459, 0.7541, 0.2703], ["Ge", 0.125, 0.375, 0.2243], ["Sn", 0.375, 0.125, 0.2243], ["Ge", 0.125, 0.875, 0.2243], ["Sn", 0.375, 0.625, 0.2243], ["Ge", 0.625, 0.375, 0.2243], ["Sn", 0.875, 0.125, 0.2243], ["Ge", 0.625, 0.875, 0.2243], ["Sn", 0.875, 0.625, 0.2243], ["Ge", 0.0041, 0.2541, 0.1782], ["Ge", 0.2459, 0.9959, 0.1782], ["Ge", 0.0041, 0.7541, 0.1782], ["Ge", 0.2459, 0.4959, 0.1782], ["Ge", 0.5041, 0.2541, 0.1782], ["Ge", 0.7459, 0.9959, 0.1782], ["Ge", 0.5041, 0.7541, 0.1782], ["Ge", 0.7459, 0.4959, 0.1782], ["Ge", 0.125, 0.125, 0.1352], ["Ge", 0.375, 0.375, 0.1352], ["Ge", 0.125, 0.625, 0.1352], ["Ge", 0.375, 0.875, 0.1352], ["Ge", 0.625, 0.125, 0.1352], ["Ge", 0.875, 0.375, 0.1352], ["Ge", 0.625, 0.625, 0.1352], ["Ge", 0.875, 0.875, 0.1352], ["Ge", 0.0158, 0.9894, 0.0884], ["Ge", 0.2478, 0.2535, 0.0899], ["Ge", 0.9998, 0.499, 0.0925], ["Ge", 0.2603, 0.744, 0.0906], ["Ge", 0.4925, 0.0062, 0.0907], ["Ge", 0.7585, 0.2455, 0.0928], ["Ge", 0.5104, 0.4888, 0.0898], ["Ge", 0.7497, 0.7489, 0.091], ["Ge", 0.1071, 0.3647, 0.0489], ["Sn", 0.3695, 0.1292, 0.0343], ["Ge", 0.1392, 0.8573, 0.0428], ["Sn", 0.3929, 0.622, 0.0401], ["Ge", 0.6296, 0.3494, 0.0473], ["Sn", 0.9038, 0.1408, 0.0431], ["Ge", 0.623, 0.8795, 0.0534], ["Sn", 0.8748, 0.619, 0.0403], ["Ge", 0.9613, 0.2625, 0.9749], ["Ge", 0.2671, 0.9573, 0.9892], ["Ge", 0.0448, 0.7105, 0.9962], ["Ge", 0.2303, 0.4942, 0.0065], ["Ge", 0.5557, 0.2087, 0.9904], ["Ge", 0.7503, 0.9976, 0.0115], ["Ge", 0.5102, 0.7872, 0.9975], ["Ge", 0.7503, 0.4615, 0.9992], ["In", 0.6581, 0.1171, 0.5467], ["O", 0.4408, 0.6488, 0.7351], ["Ti", 0.8092, 0.2242, 0.8268], ["O", 0.9745, 0.9383, 0.8988], ["O", 0.0791, 0.8871, 0.8259], ["In", 0.542, 0.1623, 0.8433], ["O", 0.6648, 0.8283, 0.6324], ["O", 0.0565, 0.14, 0.623], ["O", 0.6021, 0.943, 0.5587], ["In", 0.014, 0.8364, 0.5723], ["Ti", 0.3641, 0.4069, 0.6247], ["In", 0.0204, 0.7529, 0.6803], ["In", 0.5534, 0.1746, 0.6393], ["O", 0.57, 0.2956, 0.9466], ["In", 0.0722, 0.7093, 0.8072], ["O", 0.1787, 0.0522, 0.7741], ["O", 0.6217, 0.459, 0.8835], ["O", 0.0658, 0.164, 0.7078], ["O", 0.945, 0.1053, 0.8398], ["O", 0.9784, 0.7523, 0.7465], ["Ti", 0.3085, 0.3999, 0.8452], ["O", 0.8096, 0.2052, 0.768], ["O", 0.7434, 0.7327, 0.7371], ["O", 0.4482, 0.8965, 0.4765], ["O", 0.7014, 0.0649, 0.8335], ["O", 0.3904, 0.8099, 0.6516], ["In", 0.1249, 0.8412, 0.8956], ["O", 0.2967, 0.048, 0.5122], ["O", 0.0325, 0.4487, 0.5016], ["In", 0.4075, 0.2592, 0.7659], ["Ti", 0.6704, 0.6647, 0.6301], ["Ti", 0.5783, 0.8588, 0.5126], ["O", 0.5748, 0.6217, 0.5919], ["Ti", 0.747, 0.381, 0.9097], ["O", 0.699, 0.0774, 0.6131], ["O", 0.3067, 0.4173, 0.9673], ["Ti", 0.3279, 0.896, 0.523], ["O", 0.6371, 0.6174, 0.8221], ["O", 0.248, 0.5104, 0.7257], ["Ti", 0.3791, 0.9451, 0.6882], ["In", 0.1982, 0.0176, 0.6126], ["O", 0.4953, 0.2753, 0.4928], ["In", 0.6334, 0.6669, 0.889], ["O", 0.3558, 0.5476, 0.6483], ["O", 0.7744, 0.9819, 0.9126], ["O", 0.8954, 0.8834, 0.469], ["O", 0.1567, 0.3992, 0.875], ["O", 0.9569, 0.1423, 0.9415], ["Ti", 0.2111, 0.1181, 0.7224], ["O", 0.3393, 0.4199, 0.4533], ["In", 0.0017, 0.469, 0.8506], ["Ti", 0.2137, 0.3295, 0.9245], ["Ti", 0.7859, 0.9512, 0.6355], ["O", 0.0376, 0.587, 0.6481], ["In", 0.5769, 0.7552, 0.7225], ["O", 0.4376, 0.0379, 0.6414], ["O", 0.6778, 0.3033, 0.8275], ["O", 0.7974, 0.8384, 0.802], ["O", 0.269, 0.2621, 0.7239], ["O", 0.546, 0.9105, 0.783], ["O", 0.7735, 0.2274, 0.5135], ["O", 0.0142, 0.7736, 0.9479], ["O", 0.2294, 0.0149, 0.6764], ["O", 0.0016, 0.3428, 0.6405], ["O", 0.4596, 0.6279, 0.9058], ["O", 0.6067, 0.8464, 0.8664], ["Ti", 0.1431, 0.1132, 0.5222], ["In", 0.3263, 0.0433, 0.8901], ["In", 0.1413, 0.5658, 0.5346], ["O", 0.3314, 0.8566, 0.7366], ["Ti", 0.672, 0.9135, 0.8216], ["Ti", 0.1057, 0.2878, 0.5967], ["O", 0.5394, 0.9145, 0.6994], ["O", 0.8223, 0.8857, 0.9841], ["O", 0.3743, 0.533, 0.8298], ["O", 0.6958, 0.7718, 0.4931], ["O", 0.1029, 0.9836, 0.5549], ["In", 0.2585, 0.7069, 0.6295], ["O", 0.6243, 0.1544, 0.6989], ["O", 0.2256, 0.3412, 0.6385], ["O", 0.802, 0.2269, 0.8881], ["O", 0.2362, 0.183, 0.9156], ["In", 0.3773, 0.2415, 0.5401], ["O", 0.8712, 0.3658, 0.4665], ["O", 0.8557, 0.0776, 0.6711], ["In", 0.4433, 0.5911, 0.5513], ["O", 0.4077, 0.8949, 0.9813], ["O", 0.246, 0.7225, 0.7895], ["O", 0.5499, 0.1527, 0.7768], ["O", 0.8291, 0.3491, 0.9674], ["O", 0.5073, 0.4077, 0.7535], ["O", 0.7994, 0.477, 0.7572], ["In", 0.4869, 0.4563, 0.9307], ["Ti", 0.9462, 0.5401, 0.5997], ["O", 0.1526, 0.6814, 0.87], ["O", 0.0368, 0.3967, 0.7328], ["O", 0.7285, 0.9921, 0.739], ["O", 0.372, 0.0833, 0.8285], ["O", 0.8634, 0.4549, 0.8914], ["O", 0.3612, 0.3696, 0.8969], ["Ti", 0.8902, 0.0814, 0.8964], ["Ti", 0.2893, 0.6963, 0.7376], ["O", 0.9213, 0.3395, 0.8121], ["In", 0.3323, 0.6832, 0.8627], ["In", 0.568, 0.4524, 0.8162], ["O", 0.273, 0.6407, 0.5684], ["O", 0.1207, 0.5189, 0.8013], ["O", 0.8704, 0.4301, 0.5643], ["Ti", 0.9695, 0.1964, 0.667], ["O", 0.2262, 0.9478, 0.9355], ["In", 0.4968, 0.8929, 0.6077], ["O", 0.3216, 0.9117, 0.5797], ["O", 0.6047, 0.6136, 0.6778], ["O", 0.9291, 0.6231, 0.8282], ["Ti", 0.8662, 0.8452, 0.931], ["Ti", 0.8842, 0.3554, 0.7528], ["O", 0.0249, 0.2343, 0.5446], ["In", 0.5992, 0.9519, 0.9229], ["O", 0.4487, 0.3146, 0.8282], ["O", 0.2308, 0.184, 0.5764], ["O", 0.7924, 0.7311, 0.9079], ["O", 0.4997, 0.0817, 0.9006], ["O", 0.8181, 0.6073, 0.6194], ["O", 0.2464, 0.3221, 0.7987], ["O", 0.3946, 0.0666, 0.729], ["O", 0.8722, 0.8562, 0.6809], ["O", 0.8693, 0.9149, 0.5934], ["O", 0.4606, 0.7784, 0.5387], ["Ti", 0.8534, 0.8596, 0.7421], ["O", 0.5933, 0.7927, 0.952], ["O", 0.2229, 0.8028, 0.498], ["Ti", 0.0347, 0.0169, 0.8015], ["O", 0.6248, 0.0233, 0.4872], ["O", 0.0768, 0.3426, 0.9557], ["O", 0.5195, 0.1941, 0.5756], ["O", 0.1488, 0.6054, 0.9804], ["O", 0.9486, 0.984, 0.7587], ["O", 0.852, 0.2804, 0.6996], ["O", 0.6432, 0.0766, 0.9783], ["O", 0.5103, 0.5358, 0.4969], ["O", 0.0961, 0.4433, 0.5802], ["O", 0.3111, 0.8678, 0.8593], ["In", 0.1227, 0.4502, 0.6768], ["In", 0.4791, 0.4955, 0.7004], ["Ti", 0.7712, 0.1393, 0.7167], ["O", 0.9999, 0.6584, 0.563], ["Ti", 0.5626, 0.0309, 0.7425], ["Ti", 0.9167, 0.3391, 0.5237], ["O", 0.2236, 0.2569, 0.4989], ["O", 0.1928, 0.7112, 0.6923], ["O", 0.0678, 0.0662, 0.4772], ["O", 0.6732, 0.5042, 0.9547], ["In", 0.7902, 0.6374, 0.7901], ["O", 0.131, 0.614, 0.4691], ["In", 0.328, 0.9335, 0.7967], ["O", 0.4837, 0.3441, 0.6545], ["O", 0.1143, 0.8287, 0.6256], ["O", 0.3823, 0.4137, 0.5692], ["Ti", 0.1713, 0.4216, 0.7638]]}, "structure_after_r2scan": {"lattice_angstrom": [[11.592, 0.0, 0.0], [0.0, 11.592, 0.0], [0.0, 0.0, 32.519]], "sites_fractional": [["Ge", 0.9958, 0.9697, 0.441], ["Ge", 0.2549, 0.2876, 0.4471], ["Ge", 0.0213, 0.5, 0.4488], ["Ge", 0.233, 0.7242, 0.4483], ["Ge", 0.518, 0.999, 0.4405], ["Ge", 0.7741, 0.2626, 0.4503], ["Ge", 0.4985, 0.3959, 0.4683], ["Ge", 0.7739, 0.7977, 0.4483], ["Ge", 0.1274, 0.3848, 0.3985], ["Sn", 0.3668, 0.1301, 0.4056], ["Ge", 0.1293, 0.8561, 0.3998], ["Sn", 0.4135, 0.6071, 0.4127], ["Ge", 0.6224, 0.3627, 0.4076], ["Sn", 0.8803, 0.1219, 0.401], ["Ge", 0.6327, 0.8755, 0.3962], ["Sn", 0.8694, 0.6244, 0.4095], ["Ge", 0.0066, 0.2572, 0.3559], ["Ge", 0.245, 0.993, 0.3573], ["Ge", 0.9962, 0.7454, 0.3564], ["Ge", 0.2603, 0.5115, 0.3584], ["Ge", 0.5021, 0.2502, 0.3574], ["Ge", 0.7489, 0.0009, 0.3538], ["Ge", 0.498, 0.7493, 0.3566], ["Ge", 0.7417, 0.4945, 0.3605], ["Ge", 0.125, 0.125, 0.3134], ["Ge", 0.375, 0.375, 0.3134], ["Ge", 0.125, 0.625, 0.3134], ["Ge", 0.375, 0.875, 0.3134], ["Ge", 0.625, 0.125, 0.3134], ["Ge", 0.875, 0.375, 0.3134], ["Ge", 0.625, 0.625, 0.3134], ["Ge", 0.875, 0.875, 0.3134], ["Ge", 0.0041, 0.9959, 0.2703], ["Ge", 0.2459, 0.2541, 0.2703], ["Ge", 0.0041, 0.4959, 0.2703], ["Ge", 0.2459, 0.7541, 0.2703], ["Ge", 0.5041, 0.9959, 0.2703], ["Ge", 0.7459, 0.2541, 0.2703], ["Ge", 0.5041, 0.4959, 0.2703], ["Ge", 0.7459, 0.7541, 0.2703], ["Ge", 0.125, 0.375, 0.2243], ["Sn", 0.375, 0.125, 0.2243], ["Ge", 0.125, 0.875, 0.2243], ["Sn", 0.375, 0.625, 0.2243], ["Ge", 0.625, 0.375, 0.2243], ["Sn", 0.875, 0.125, 0.2243], ["Ge", 0.625, 0.875, 0.2243], ["Sn", 0.875, 0.625, 0.2243], ["Ge", 0.0041, 0.2541, 0.1782], ["Ge", 0.2459, 0.9959, 0.1782], ["Ge", 0.0041, 0.7541, 0.1782], ["Ge", 0.2459, 0.4959, 0.1782], ["Ge", 0.5041, 0.2541, 0.1782], ["Ge", 0.7459, 0.9959, 0.1782], ["Ge", 0.5041, 0.7541, 0.1782], ["Ge", 0.7459, 0.4959, 0.1782], ["Ge", 0.125, 0.125, 0.1352], ["Ge", 0.375, 0.375, 0.1352], ["Ge", 0.125, 0.625, 0.1352], ["Ge", 0.375, 0.875, 0.1352], ["Ge", 0.625, 0.125, 0.1352], ["Ge", 0.875, 0.375, 0.1352], ["Ge", 0.625, 0.625, 0.1352], ["Ge", 0.875, 0.875, 0.1352], ["Ge", 0.013, 0.9919, 0.0887], ["Ge", 0.2421, 0.2594, 0.0901], ["Ge", 0.9991, 0.4992, 0.0922], ["Ge", 0.2577, 0.746, 0.0907], ["Ge", 0.4889, 0.0068, 0.0918], ["Ge", 0.7564, 0.2481, 0.0935], ["Ge", 0.5068, 0.4911, 0.0906], ["Ge", 0.7475, 0.7497, 0.0916], ["Ge", 0.0993, 0.3629, 0.0477], ["Sn", 0.3592, 0.1276, 0.0363], ["Ge", 0.1316, 0.8564, 0.0435], ["Sn", 0.3857, 0.6191, 0.0398], ["Ge", 0.6245, 0.3517, 0.049], ["Sn", 0.8926, 0.1375, 0.0429], ["Ge", 0.6146, 0.8759, 0.055], ["Sn", 0.8664, 0.6166, 0.0399], ["Ge", 0.9465, 0.2666, 0.9779], ["Ge", 0.2606, 0.9556, 0.9914], ["Ge", 0.0356, 0.7121, 0.9976], ["Ge", 0.2196, 0.4963, 0.0076], ["Ge", 0.543, 0.2092, 0.9961], ["Ge", 0.7358, 0.9976, 0.0141], ["Ge", 0.5018, 0.7864, 0.9993], ["Ge", 0.7342, 0.4648, 0.9989], ["In", 0.6189, 0.1441, 0.5288], ["O", 0.4345, 0.6552, 0.7293], ["Ti", 0.7905, 0.2245, 0.8254], ["O", 0.9644, 0.9447, 0.901], ["O", 0.0615, 0.8845, 0.8273], ["In", 0.5238, 0.1643, 0.8436], ["O", 0.6478, 0.8114, 0.6367], ["O", 0.0572, 0.1446, 0.6257], ["O", 0.5695, 0.9659, 0.5536], ["In", 0.0043, 0.8453, 0.5753], ["Ti", 0.3501, 0.4181, 0.624], ["In", 0.014, 0.7545, 0.6806], ["In", 0.5313, 0.1779, 0.6405], ["O", 0.5491, 0.2943, 0.952], ["In", 0.0583, 0.7075, 0.8072], ["O", 0.1618, 0.0516, 0.7756], ["O", 0.5988, 0.4307, 0.8854], ["O", 0.0435, 0.1647, 0.7108], ["O", 0.9292, 0.1056, 0.8398], ["O", 0.9585, 0.7508, 0.7458], ["Ti", 0.2857, 0.4016, 0.8457], ["O", 0.7954, 0.2072, 0.7658], ["O", 0.712, 0.7433, 0.7371], ["O", 0.4438, 0.8995, 0.4757], ["O", 0.6843, 0.0668, 0.8334], ["O", 0.3981, 0.8149, 0.6555], ["In", 0.111, 0.8414, 0.8972], ["O", 0.2938, 0.044, 0.5179], ["O", 0.032, 0.4508, 0.5015], ["In", 0.3882, 0.2633, 0.766], ["Ti", 0.6613, 0.6496, 0.626], ["Ti", 0.5735, 0.8626, 0.5112], ["O", 0.5636, 0.6075, 0.5893], ["Ti", 0.7306, 0.3775, 0.9109], ["O", 0.6545, 0.0414, 0.6252], ["O", 0.2905, 0.4187, 0.9667], ["Ti", 0.3288, 0.8904, 0.5244], ["O", 0.6245, 0.6132, 0.8293], ["O", 0.2292, 0.5144, 0.7267], ["Ti", 0.3582, 0.9481, 0.6931], ["In", 0.2114, 0.0288, 0.6138], ["O", 0.4976, 0.256, 0.4948], ["In", 0.6193, 0.6755, 0.895], ["O", 0.3457, 0.5575, 0.6473], ["O", 0.7613, 0.9861, 0.913], ["O", 0.8925, 0.8829, 0.468], ["O", 0.1352, 0.3975, 0.8752], ["O", 0.9379, 0.1509, 0.9419], ["Ti", 0.1898, 0.1199, 0.7242], ["O", 0.3449, 0.4081, 0.4611], ["In", 0.9795, 0.4693, 0.8506], ["Ti", 0.1938, 0.3304, 0.9253], ["Ti", 0.774, 0.9437, 0.6396], ["O", 0.0171, 0.5881, 0.6495], ["In", 0.563, 0.7591, 0.7027], ["O", 0.3983, 0.0515, 0.6398], ["O", 0.6615, 0.303, 0.8237], ["O", 0.7769, 0.8371, 0.8024], ["O", 0.2477, 0.2647, 0.7245], ["O", 0.526, 0.925, 0.7869], ["O", 0.7683, 0.2364, 0.507], ["O", 0.0036, 0.7785, 0.9496], ["O", 0.209, 0.0116, 0.6799], ["O", 0.9894, 0.3431, 0.64], ["O", 0.4476, 0.6234, 0.9069], ["O", 0.5906, 0.851, 0.8691], ["Ti", 0.139, 0.1101, 0.5233], ["In", 0.3111, 0.0457, 0.8923], ["In", 0.1372, 0.5718, 0.534], ["O", 0.3195, 0.858, 0.7392], ["Ti", 0.6533, 0.9149, 0.8237], ["Ti", 0.096, 0.2921, 0.597], ["O", 0.5237, 0.9346, 0.6992], ["O", 0.8065, 0.8884, 0.9847], ["O", 0.3575, 0.5336, 0.8313], ["O", 0.6974, 0.778, 0.4953], ["O", 0.0993, 0.9905, 0.5603], ["In", 0.264, 0.725, 0.6262], ["O", 0.6063, 0.1697, 0.6998], ["O", 0.2142, 0.3496, 0.6395], ["O", 0.7839, 0.2291, 0.8866], ["O", 0.2157, 0.1831, 0.9172], ["In", 0.3672, 0.2477, 0.5411], ["O", 0.88, 0.3701, 0.4625], ["O", 0.8413, 0.0836, 0.6682], ["In", 0.4377, 0.587, 0.5457], ["O", 0.4019, 0.8963, 0.9832], ["O", 0.2303, 0.7148, 0.7876], ["O", 0.5307, 0.1596, 0.7769], ["O", 0.8133, 0.3521, 0.9687], ["O", 0.4865, 0.4134, 0.7556], ["O", 0.779, 0.4814, 0.757], ["In", 0.4675, 0.4501, 0.9323], ["Ti", 0.9434, 0.5451, 0.5972], ["O", 0.1402, 0.683, 0.8709], ["O", 0.0179, 0.4021, 0.7326], ["O", 0.7137, 0.0, 0.7374], ["O", 0.3523, 0.0869, 0.831], ["O", 0.8412, 0.4582, 0.8908], ["O", 0.3401, 0.3691, 0.8967], ["Ti", 0.8774, 0.085, 0.8971], ["Ti", 0.2801, 0.6911, 0.7362], ["O", 0.9037, 0.3402, 0.8109], ["In", 0.3202, 0.6839, 0.864], ["In", 0.5475, 0.4533, 0.8194], ["O", 0.2722, 0.6422, 0.5667], ["O", 0.106, 0.5163, 0.8033], ["O", 0.8676, 0.4329, 0.5618], ["Ti", 0.9592, 0.1975, 0.6663], ["O", 0.2185, 0.9453, 0.9375], ["In", 0.5022, 0.9194, 0.6119], ["O", 0.3183, 0.8931, 0.5827], ["O", 0.6048, 0.5935, 0.6744], ["O", 0.9111, 0.6227, 0.8254], ["Ti", 0.855, 0.8504, 0.9327], ["Ti", 0.865, 0.3601, 0.752], ["O", 0.0183, 0.2386, 0.5454], ["In", 0.5864, 0.958, 0.9261], ["O", 0.4285, 0.3152, 0.8289], ["O", 0.2244, 0.1916, 0.578], ["O", 0.783, 0.7364, 0.9086], ["O", 0.4854, 0.0833, 0.9014], ["O", 0.81, 0.6074, 0.6146], ["O", 0.2278, 0.3221, 0.7988], ["O", 0.3741, 0.0701, 0.7313], ["O", 0.859, 0.8563, 0.6821], ["O", 0.8521, 0.9141, 0.5949], ["O", 0.4618, 0.7717, 0.5344], ["Ti", 0.8336, 0.8564, 0.7429], ["O", 0.5819, 0.7929, 0.9527], ["O", 0.2245, 0.8044, 0.497], ["Ti", 0.0178, 0.0147, 0.8027], ["O", 0.6254, 0.0247, 0.4797], ["O", 0.0579, 0.3483, 0.9559], ["O", 0.5155, 0.2025, 0.5766], ["O", 0.1396, 0.6088, 0.9814], ["O", 0.93, 0.9794, 0.7609], ["O", 0.8375, 0.2859, 0.698], ["O", 0.6277, 0.0762, 0.9814], ["O", 0.5314, 0.5091, 0.5011], ["O", 0.0898, 0.4509, 0.5815], ["O", 0.3002, 0.867, 0.8593], ["In", 0.1078, 0.4556, 0.6768], ["In", 0.473, 0.493, 0.7005], ["Ti", 0.7545, 0.1493, 0.7138], ["O", 0.9973, 0.6659, 0.563], ["Ti", 0.5532, 0.0346, 0.7448], ["Ti", 0.9141, 0.3429, 0.5215], ["O", 0.2181, 0.2484, 0.4988], ["O", 0.1886, 0.7169, 0.6912], ["O", 0.0642, 0.0562, 0.4799], ["O", 0.6552, 0.5076, 0.9546], ["In", 0.7635, 0.6423, 0.7904], ["O", 0.1339, 0.6136, 0.4687], ["In", 0.3191, 0.9377, 0.798], ["O", 0.4661, 0.3503, 0.6546], ["O", 0.1061, 0.8262, 0.6271], ["O", 0.3681, 0.4166, 0.5681], ["Ti", 0.1524, 0.4223, 0.764]]}, "definitions": "The barrier for holes is the channel's valence edge less the insulator's, and that for electrons is the insulator's conduction edge less the channel's. By our own rule, the glass's valence edge passes over one filled level for every 20 anions, which in oxides usually puts it 0.2 to 0.7 eV under the highest, and with nitrogen can put it further. Its conduction edge passes over up to as many empty levels that are spread over fewer than ten atoms.", "notes_on_the_results": {"caveats": ["The channel has next to no gap in this calculation, and any that the real one has would lower the barrier for electrons."]}, "run_times": ["r²SCAN and HSE06 on the channel's crystal in our DFT code (8 atoms): 55 s on 16 vCPUs (Intel Xeon).", "melt, quench and vibrations of the glass with PET-MAD, 6 runs (110 atoms): 2,303 to 4,123 s each on 4 vCPUs (AMD EPYC).", "r²SCAN relaxation of the glass in our DFT code, 6 runs (110 atoms): 194 to 642 s each on 16 vCPUs (AMD EPYC).", "levels of the glass in our DFT code, once with HSE06 and twice with dielectric-dependent PBE0, 6 runs (110 atoms): 297 to 494 s each on 16 vCPUs (AMD EPYC).", "melt and quench of the insulator on the channel with PET-MAD, 10 runs (247 atoms): 1,132 to 3,773 s each on 16 vCPUs (AMD EPYC).", "r²SCAN relaxation of the stack in our DFT code, 10 runs (247 atoms): 368 to 1,317 s each on 16 vCPUs (AMD EPYC, Intel Xeon)."]}